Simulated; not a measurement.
{"material": "amorphous SiO₂/largely crystalline HfO₂ with an oxide layer of 50% Cs and 50% Te", "family": "dipole layers between amorphous silica and largely crystalline hafnia", "design": {"dopant": "Te", "codopant": "Cs", "share": 50}, "added_cations_1e14_per_cm2": {"Cs": 3.63, "Te": 3.63}, "method": "Learned potentials made this structure. NEP89 quenched the two films, and PET-MAD relaxed them, and then, with every mass set to 25 u, melted the middle of the stack at 5000 K, held it at 3200 K for 4.5 ps, cooled it to 1400 K in 9 ps and then to 100 K, and relaxed it. r²SCAN at 500 eV (PAW, Γ point, dipole correction) then relaxed it for up to 12 steps, towards 0.12 eV/Å. Atoms tagged 0 stayed where the potentials put them, and those tagged 2 moved as one body. The undoped stacks' and crystalline oxides' values were calculated beforehand in the DFT code, with the same PAW files. A threshold shift is the vacuum step of a blank, which is the same stack with a layer of HfO₂, less this stack's.", "check_against_measurements": "This method missed its check: for six elements, differences between mean shifts were 0.32 V off, where 0.25 was allowed and predicting no change gives 0.44. That supports a large change's direction, and not its size. The other quantities are unchecked. No measured shift was compared for Cs. No measured shift was compared for Te.", "limits": "There is no silicon channel, gate metal or fixed charge, and the layer was put at the interface by hand. The potentials have no explicit long-range electrostatics. PET-MAD's energies favour large dipoles more than r²SCAN's do, so it probably exaggerates differences between layers. The slab's free faces can set its gap. The melt's height is fixed by an assumed volume for each oxide, which the added thickness mostly repeats.", "note": "This is one small glass. Its step scatters from glass to glass by 0.6 to 1.2 V, depending on the layer, so only the mean of many is a prediction. A state's shares are as the DFT code divides it among the atoms, and another division would give other shares.", "zero_of_the_shifts": "The blank only adds HfO₂ to HfO₂, which should shift nothing, yet its vacuum step lies 0.26 ± 0.05 V from that of the stack with no layer, for an unknown cause. So the zero of these shifts is unsure by about that much, and those from the blank were mostly more negative than the measured ones.", "threshold_shift_of_all_cells_V": {"mean": -1.445, "standard_error": 0.093, "cells": 127, "mean_from_the_stack_with_no_layer": -1.183}, "r2SCAN": {"vacuum_step_hafnia_less_silica_eV": -0.951, "slab_gap_eV": 3.127, "highest_filled_state_shares": {"Si": 0.04, "O": 0.83, "Hf": 0.0, "Cs": 0.0, "Te": 0.12}, "lowest_empty_state_shares": {"Si": 0.0, "O": 0.41, "Hf": 0.05, "Cs": 0.07, "Te": 0.47}, "threshold_shift_V": -0.529, "largest_force_left_eV_per_angstrom": 0.226, "dopants": {"Cs": {"effective_coordination_number": 5.56, "oxygen_bond_angstrom": 3.058, "share_of_its_oxygens_on_Si": 0.32, "share_of_its_oxygens_on_Hf": 0.53}, "Te": {"effective_coordination_number": 3.01, "oxygen_bond_angstrom": 1.894, "share_of_its_oxygens_on_Si": 0.18, "share_of_its_oxygens_on_Hf": 0.55}}, "Si_O_Si_bridges": 46, "oxygens_on_one_Si": 4, "O_O_bonds": 0}, "structure_from_the_learned_potentials": {"cell_angstrom": [10.5, 10.5, 30.0], "elements": "Si O Si O O O O O O Si O O Si O O O Si O O O Si O O O Si O O O O O Si O Si Si Si Si Si Si O O O O O Si Si O O O Si O O Si O Si Si O O Si O Si O O O O Si O O O O O Si O O Hf O O O O O O O O Hf Hf O Hf O O Hf O O O O O O O O O Hf Hf Hf Hf Hf Hf Hf O Hf O O O O O Hf Hf Hf Hf O O O Hf O O O Hf O O O Hf O O O O O Hf Hf O O O O Hf O Hf O O O O O Cs Cs O O O O O O Te Cs O Te Te Cs Te", "tags": "001010011000010001111111000001010000111000110110110101100110010001101110211221221112112121212112221212111221111211212211222211222212122112121221111111111111111111", "positions_angstrom": [[4.132, 8.754, 5.754], [2.688, 8.373, 5.053], [9.881, 9.63, 11.827], [7.721, 10.191, 6.116], [8.589, 8.624, 12.082], [3.812, 10.216, 6.362], [1.936, 1.716, 5.873], [3.699, 3.235, 9.848], [4.417, 9.064, 11.934], [5.612, 3.394, 6.466], [0.353, 2.418, 7.963], [10.269, 0.332, 6.469], [8.254, 7.881, 8.29], [9.125, 2.906, 10.133], [8.756, 3.938, 7.725], [3.432, 5.638, 8.173], [9.342, 2.672, 8.556], [1.512, 1.963, 10.545], [2.771, 0.264, 12.902], [6.107, 2.441, 10.405], [3.748, 7.683, 11.388], [5.712, 5.011, 10.131], [7.72, 2.183, 12.391], [1.294, 6.451, 9.736], [0.407, 1.832, 6.424], [3.043, 1.366, 8.142], [9.001, 9.326, 8.273], [4.945, 4.82, 6.043], [0.233, 7.231, 5.374], [0.349, 8.805, 10.794], [9.237, 6.753, 5.813], [3.57, 7.699, 9.776], [8.638, 3.799, 6.098], [2.546, 6.866, 8.798], [3.883, 5.871, 6.618], [1.753, 7.31, 5.9], [0.831, 7.267, 11.05], [6.167, 2.426, 12.006], [3.787, 0.628, 10.441], [9.83, 2.774, 5.597], [2.514, 5.866, 5.722], [5.71, 3.415, 8.071], [10.113, 2.813, 12.576], [1.543, 0.0, 13.969], [7.04, 8.724, 5.896], [5.793, 3.984, 12.527], [1.173, 1.586, 14.355], [8.46, 1.379, 8.078], [5.248, 3.545, 9.571], [9.354, 0.515, 11.213], [4.424, 7.41, 6.643], [8.47, 7.152, 11.365], [5.634, 8.903, 5.092], [5.892, 5.418, 11.68], [9.126, 2.083, 11.522], [9.16, 6.843, 7.436], [8.917, 5.226, 5.385], [2.851, 1.805, 9.724], [8.077, 7.349, 9.801], [3.354, 1.25, 6.574], [6.888, 8.104, 7.418], [9.979, 6.509, 11.587], [7.098, 3.296, 5.801], [4.581, 2.198, 6.062], [8.854, 0.055, 7.228], [1.281, 4.419, 14.033], [5.215, 1.21, 12.579], [1.863, 7.658, 7.52], [7.317, 6.176, 11.993], [4.682, 6.477, 12.01], [4.054, 0.179, 11.94], [8.114, 7.74, 5.15], [9.151, 1.522, 24.893], [6.888, 1.333, 19.193], [5.104, 4.013, 18.8], [6.342, 1.52, 24.943], [9.152, 5.025, 24.891], [8.044, 8.566, 21.301], [1.412, 3.271, 23.132], [3.907, 8.521, 24.894], [5.29, 8.523, 21.091], [0.07, 5.042, 20.932], [1.61, 8.712, 19.505], [10.446, 10.269, 24.52], [8.107, 10.149, 19.233], [4.188, 3.327, 20.821], [3.902, 1.527, 24.889], [5.341, 4.988, 21.088], [7.779, 1.522, 23.42], [5.314, 1.692, 20.586], [3.943, 6.77, 22.934], [2.835, 10.369, 19.275], [9.158, 8.523, 24.894], [7.354, 5.204, 17.498], [0.848, 8.236, 17.609], [3.899, 5.025, 24.895], [6.341, 5.02, 24.944], [3.937, 3.278, 22.934], [6.802, 5.127, 19.583], [5.196, 6.771, 24.52], [6.703, 8.478, 19.593], [2.531, 5.022, 23.418], [9.334, 3.223, 20.796], [9.39, 6.699, 20.874], [4.099, 6.784, 20.801], [6.662, 3.272, 23.131], [10.449, 6.771, 24.516], [5.468, 6.776, 19.307], [0.316, 10.417, 19.274], [8.088, 1.434, 21.212], [0.268, 3.112, 19.254], [9.188, 3.27, 22.937], [1.568, 4.834, 19.503], [1.464, 1.517, 19.821], [7.779, 5.022, 23.42], [4.245, 10.313, 20.775], [9.191, 10.27, 22.936], [1.092, 5.022, 24.941], [8.054, 5.018, 21.298], [9.38, 10.262, 20.809], [1.092, 1.52, 24.947], [6.348, 8.523, 24.946], [6.665, 10.27, 23.128], [5.192, 3.272, 24.518], [6.596, 8.182, 17.373], [5.557, 10.145, 19.185], [6.667, 6.773, 23.133], [5.199, 10.27, 24.518], [1.415, 10.272, 23.132], [3.942, 10.268, 22.937], [0.058, 8.35, 20.722], [9.192, 6.773, 22.934], [2.78, 3.105, 19.339], [2.534, 8.523, 23.42], [2.528, 1.522, 23.421], [2.847, 1.5, 21.338], [2.779, 4.965, 21.221], [1.418, 6.773, 23.126], [8.025, 6.818, 19.448], [10.442, 3.27, 24.52], [0.074, 1.519, 21.241], [7.784, 8.522, 23.421], [1.099, 8.52, 24.943], [2.798, 8.634, 21.247], [10.438, 5.852, 18.547], [7.803, 3.282, 19.438], [1.92, 9.607, 15.185], [9.36, 10.205, 16.491], [4.515, 10.494, 16.4], [6.814, 1.59, 17.332], [2.209, 7.397, 11.962], [0.194, 9.915, 13.189], [2.524, 4.994, 17.528], [2.479, 6.816, 19.485], [8.983, 7.193, 16.336], [4.138, 4.097, 17.164], [2.951, 6.882, 14.714], [4.97, 5.605, 16.355], [0.213, 6.638, 16.881], [6.921, 6.63, 16.392], [8.578, 3.273, 15.474], [1.505, 2.958, 12.955]]}, "structure_after_r2SCAN": {"cell_angstrom": [10.5, 10.5, 30.0], "elements": "Si O Si O O O O O O Si O O Si O O O Si O O O Si O O O Si O O O O O Si O Si Si Si Si Si Si O O O O O Si Si O O O Si O O Si O Si Si O O Si O Si O O O O Si O O O O O Si O O Hf O O O O O O O O Hf Hf O Hf O O Hf O O O O O O O O O Hf Hf Hf Hf Hf Hf Hf O Hf O O O O O Hf Hf Hf Hf O O O Hf O O O Hf O O O Hf O O O O O Hf Hf O O O O Hf O Hf O O O O O Cs Cs O O O O O O Te Cs O Te Te Cs Te", "tags": "001010011000010001111111000001010000111000110110110101100110010001101110211221221112112121212112221212111221111211212211222211222212122112121221111111111111111111", "positions_angstrom": [[4.132, 8.754, 5.754], [2.688, 8.373, 5.053], [9.922, 9.61, 11.852], [7.721, 10.191, 6.116], [8.637, 8.593, 12.114], [3.812, 10.216, 6.362], [1.936, 1.716, 5.873], [3.725, 3.202, 9.876], [4.472, 9.023, 11.909], [5.612, 3.394, 6.466], [0.353, 2.418, 7.963], [10.269, 0.332, 6.469], [8.254, 7.881, 8.29], [9.145, 2.885, 10.138], [8.756, 3.938, 7.725], [3.432, 5.638, 8.173], [9.342, 2.672, 8.556], [1.506, 1.937, 10.51], [2.829, 0.143, 12.944], [6.142, 2.417, 10.395], [3.768, 7.648, 11.391], [5.737, 4.989, 10.124], [7.757, 2.142, 12.38], [1.305, 6.437, 9.74], [0.407, 1.832, 6.424], [3.043, 1.366, 8.142], [9.001, 9.326, 8.273], [4.945, 4.82, 6.043], [0.233, 7.231, 5.374], [0.395, 8.786, 10.827], [9.237, 6.753, 5.813], [3.573, 7.688, 9.78], [8.638, 3.799, 6.098], [2.546, 6.866, 8.798], [3.883, 5.871, 6.618], [1.753, 7.31, 5.9], [0.857, 7.24, 11.067], [6.208, 2.396, 12.0], [3.774, 0.596, 10.457], [9.83, 2.774, 5.597], [2.514, 5.866, 5.722], [5.71, 3.415, 8.071], [10.183, 2.746, 12.571], [1.588, -0.025, 14.012], [7.04, 8.724, 5.896], [5.818, 3.953, 12.509], [1.286, 1.582, 14.327], [8.46, 1.379, 8.078], [5.27, 3.52, 9.579], [9.39, 0.482, 11.221], [4.424, 7.41, 6.643], [8.496, 7.135, 11.368], [5.634, 8.903, 5.092], [5.92, 5.389, 11.672], [9.165, 2.054, 11.525], [9.16, 6.843, 7.436], [8.917, 5.226, 5.385], [2.868, 1.782, 9.725], [8.1, 7.354, 9.806], [3.354, 1.25, 6.574], [6.888, 8.104, 7.418], [10.0, 6.484, 11.59], [7.098, 3.296, 5.801], [4.581, 2.198, 6.062], [8.854, 0.055, 7.228], [1.421, 4.427, 13.808], [5.247, 1.176, 12.559], [1.863, 7.658, 7.52], [7.332, 6.167, 11.985], [4.699, 6.436, 12.004], [4.087, 0.133, 11.946], [8.114, 7.74, 5.15], [9.337, 0.02, 24.559], [7.093, -0.18, 18.943], [5.169, 2.633, 18.371], [6.528, 0.018, 24.609], [9.338, 3.522, 24.557], [8.236, 7.045, 20.968], [1.598, 1.769, 22.798], [4.093, 7.018, 24.56], [5.462, 7.044, 20.782], [0.247, 3.514, 20.653], [1.787, 7.199, 19.139], [10.632, 8.767, 24.186], [8.297, 8.629, 18.932], [4.333, 1.841, 20.495], [4.088, 0.025, 24.555], [5.514, 3.483, 20.731], [7.965, 0.019, 23.086], [5.473, 0.234, 20.246], [4.129, 5.268, 22.6], [3.009, 8.854, 18.922], [9.344, 7.02, 24.56], [7.33, 3.795, 17.092], [1.11, 6.696, 17.148], [4.085, 3.522, 24.561], [6.527, 3.518, 24.611], [4.123, 1.776, 22.6], [6.934, 3.647, 19.221], [5.382, 5.269, 24.186], [6.872, 6.993, 19.28], [2.716, 3.52, 23.084], [9.498, 1.741, 20.458], [9.558, 5.184, 20.511], [4.275, 5.306, 20.474], [6.848, 1.769, 22.797], [10.635, 5.269, 24.182], [5.627, 5.319, 18.987], [0.49, 8.896, 18.925], [8.269, -0.061, 20.864], [0.39, 1.631, 18.889], [9.374, 1.768, 22.603], [1.726, 3.354, 19.219], [1.62, 0.02, 19.463], [7.965, 3.519, 23.086], [4.397, 8.824, 20.443], [9.377, 8.768, 22.602], [1.278, 3.52, 24.608], [8.223, 3.531, 20.947], [9.582, 8.73, 20.476], [1.278, 0.018, 24.613], [6.534, 7.02, 24.612], [6.851, 8.768, 22.794], [5.377, 1.769, 24.184], [6.76, 6.815, 17.069], [5.739, 8.679, 18.887], [6.853, 5.27, 22.8], [5.385, 8.767, 24.184], [1.601, 8.77, 22.798], [4.128, 8.766, 22.603], [0.238, 6.836, 20.358], [9.378, 5.27, 22.6], [2.898, 1.631, 19.06], [2.72, 7.02, 23.086], [2.714, 0.02, 23.087], [3.005, -0.022, 20.994], [2.955, 3.492, 20.904], [1.604, 5.271, 22.792], [8.166, 5.314, 19.095], [10.628, 1.768, 24.186], [0.25, 0.022, 20.881], [7.969, 7.019, 23.087], [1.284, 7.018, 24.609], [2.962, 7.144, 20.892], [10.608, 4.501, 18.355], [7.963, 1.818, 19.089], [1.886, 9.586, 15.26], [9.474, 8.69, 16.159], [4.708, 9.498, 16.202], [7.107, 0.082, 17.079], [2.238, 7.356, 11.983], [0.226, 9.908, 13.222], [2.585, 3.506, 17.195], [2.679, 5.315, 19.147], [9.131, 5.729, 16.138], [4.294, 2.947, 16.722], [3.047, 6.58, 14.744], [4.95, 4.627, 16.137], [0.347, 5.082, 16.585], [7.028, 5.298, 16.049], [9.13, 1.859, 16.003], [1.572, 2.879, 12.857]]}, "run_times": ["melt and quench of 2 cells with the learned potential PET-MAD, 64 runs (162 atoms): 2,031 to 5,428 s each on 4 vCPUs (AMD EPYC, Intel Xeon).", "r²SCAN relaxation, 127 runs (162 atoms): 138 to 1,164 s each on 16 vCPUs (AMD EPYC, Intel Xeon).", "HSE06 single point, 4 runs (162 atoms): 661 to 1,314 s each on 16 vCPUs (AMD EPYC, Intel Xeon)."]}